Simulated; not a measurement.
{"material": "amorphous HfO₂", "defect": "Li in place of Hf", "method": "These results are calculated by density functional theory, in the hybrid HSE06 unless a key names another functional. The film is modelled by 6 periodic cells, with no surface, which were chosen from 12 for a low energy and a wide gap. First the learned potential PET-MAD-S 1.6 quenched them from the melt at about 70 K/ps, with springs to keep hot anions from pairing. r²SCAN then aged each by keeping whichever of over 100 local disturbances lowered it, and r²SCAN+rVV10 relaxed it to zero stress. Plain r²SCAN then relaxed its atoms once more. Each site is a random Hf atom of a cell. The film only relaxes about the defect, and isn't melted or annealed with it, so an impurity that was there during growth may be bonded otherwise. Our plane-wave PAW DFT code relaxed each charge at fixed volume and spin, first in r²SCAN (500 eV) from distorted starts and from the neighbouring charges' structures, and then in HSE06 (450 eV) from the best of those, at Γ. Spin–orbit coupling and zero-point motion are left out. Charged cells have Kumagai and Oba's correction, and vertical levels that of Gake et al., both in our own code, with the film's dielectric constants from perturbation theory in r²SCAN, at Γ in one to three of its cells.", "known_error": "In our tests, mostly on vacancies, H and main-group guests in oxides and nitrides, a site's thermodynamic level in HSE06 moved by 0.05 eV in VASP at the same structures (root mean square), by 0.2 in a cell four times as large, and by 0.2 with 60% more starts, which moved a mean of six sites by 0.1. Most hardly moved, and a few by 1 eV or more. Those starts moved HSE06's vertical levels by 0.4 eV, and formation energies in both HSE06 and r²SCAN by 0.2, apart from two sites in Si₃N₄. Where we compared them, HSE06's gaps of such cells lay from about 1.5 eV under measured ones (SiO₂ and AlN) to about 1 over (Nb₂O₅), so whether a level near an edge is in a real film's gap isn't settled.", "check_against_measurements": "In HSE06, eleven vertical levels in amorphous oxides were 0.9 eV from measured absorption, photoemission and detrapping energies (root mean square), which misses our bar of 0.6, though an absorption also has the attraction that these leave out. The error in a change was 1.2 eV, against 2.1 for predicting none. HSE06's thermodynamic levels in two silicate glasses failed against redox potentials in melts: under 80% of pairs were in order, and changes were worse than predicting none. A melt compensates each charge and these cells don't, and the errors follow the defect's charge, by about 1 eV for each unit.", "definitions": "A level is the Fermi level at which two relaxed charges are equal in energy, whatever barrier lies between them. A vertical level keeps the atoms of its first charge, and has no attraction between electron and hole. Each method's edges are its own highest filled and lowest empty levels of the same cell with nothing added. They can be tail states, and they and the film's own traps can lie on the miscoordinated atoms that a fast quench leaves. U is the level at which a charge gains an electron less that at which it loses one. It is given only at sites where every carrier is on or beside the defect, and the spin on the Li changes in both steps with no bond between anions made or broken, so its mean needn't be the difference of the mean levels. A carrier counts as spread if under about half of it lies in a sphere of 15 atoms' volume. So small a cell can't hold a shallow, hydrogen-like state. A state with no unpaired electron is spin-restricted. Each method has its own state of each charge, which is the lowest that it found, except that one with a spread carrier has to be 0.7 eV lower to count, and one with a carrier trapped elsewhere 0.5 eV. Charges that weren't tried can be lower, as the film itself can trap further carriers. A bond is any contact within 0.45 Å of the covalent radii's sum that no third atom bridges at over 80°. Formation energies have the Fermi level at the method's own valence edge, and exchange atoms with bcc Li and hcp Hf. They leave out what the glass itself gained, where undoing the defect shows a gain. If the Li held all the change, its formal valence would be the charge plus 4. An atom's spin or share is that in its Voronoi cell.", "charges_tried": ["−1", "−2", "−3"], "site": "5 of 6", "place_angstrom": [5.89, 2.84, 9.09], "bonds_of_the_Hf_that_was_there_in_r2scan": "O at 1.89, O at 2.03, O at 2.05, O at 2.11, O at 2.15 Å", "the_host_cells_atoms_by_number_of_bonds_in_r2scan": {"Hf": {"5": 1, "6": 17, "7": 16, "8": 1, "9": 1}, "O": {"2": 2, "3": 48, "4": 22}}, "structure_before_relaxing_made_from_the_r2scan_host": {"lattice_angstrom": [[11.121, 0.202, -0.323], [0.203, 11.042, -0.149], [-0.323, -0.149, 10.817]], "positions_angstrom": {"Hf1": [4.98, 5.27, 3.17], "Hf2": [10.66, 5.91, 9.07], "Hf3": [10.78, 9.32, 4.62], "Hf4": [8.72, 0.39, 9.89], "Hf5": [2.32, 7.56, 9.04], "Hf6": [1.1, 0.61, 3.82], "Hf7": [9.4, 3.11, 7.99], "Hf8": [2.0, 3.44, 8.98], "Hf9": [10.93, 4.09, 4.29], "Hf10": [3.6, 10.79, 1.56], "Hf11": [7.27, 9.58, 3.83], "Hf12": [7.41, 6.51, 8.43], "Hf13": [3.95, 2.83, 0.96], "Hf14": [3.06, 3.45, 5.33], "Hf15": [5.07, 8.08, 0.46], "Hf16": [4.77, 7.04, 6.09], "Hf17": [9.9, 5.91, 1.85], "Hf18": [1.32, 6.04, 6.31], "Hf19": [1.15, 1.34, 0.29], "Hf20": [9.69, 2.65, 1.61], "Hf21": [2.74, 8.35, 3.7], "Hf22": [10.43, 8.99, 8.41], "Hf23": [6.66, 0.23, 1.15], "Hf24": [2.11, 5.66, 0.87], "Hf25": [8.87, 1.4, 5.24], "Hf26": [3.83, 10.67, 5.91], "Hf27": [0.79, 0.04, 7.75], "Hf28": [7.2, 9.42, 6.94], "Hf29": [5.41, 1.33, 4.02], "Hf30": [8.52, 8.48, 0.38], "Hf31": [6.93, 5.32, 0.62], "Hf32": [4.43, 10.72, 9.2], "Hf33": [6.43, 3.91, 5.71], "Hf34": [0.59, 8.79, 1.26], "Hf35": [8.18, 6.65, 5.09], "O36": [8.67, 4.35, 1.07], "O37": [10.14, 7.97, 1.64], "O38": [5.57, 1.1, 10.1], "O39": [9.6, 5.77, 3.84], "O40": [1.12, 7.64, 5.08], "O41": [0.56, 7.69, 10.29], "O42": [5.56, 6.47, 1.66], "O43": [5.19, 10.17, 0.38], "O44": [9.01, 8.42, 4.2], "O45": [1.25, 2.38, 4.8], "O46": [3.94, 3.25, 9.78], "O47": [5.96, 7.8, 7.59], "O48": [0.91, 9.47, 3.23], "O49": [6.46, 4.76, 9.46], "O50": [1.7, 5.43, 9.55], "O51": [2.92, 0.15, 7.9], "O52": [0.31, 6.98, 7.92], "O53": [10.58, -0.02, 9.11], "O54": [3.12, 10.57, 3.61], "O55": [3.07, 6.75, 7.3], "O56": [9.07, 7.45, 9.44], "O57": [3.5, 6.95, 0.02], "O58": [9.49, 2.67, 3.74], "O59": [3.82, 1.52, 5.39], "O60": [0.0, 3.83, 8.78], "O61": [4.81, 3.33, 3.99], "O62": [5.56, 10.47, 4.6], "O63": [1.73, 7.18, 2.15], "O64": [0.06, 5.55, 0.54], "O65": [4.97, 1.23, 2.02], "O66": [7.13, 9.21, 1.81], "O67": [4.55, 5.03, 5.66], "O68": [10.21, 1.58, 6.78], "O69": [8.44, 3.38, 6.28], "O70": [6.57, 8.01, 5.03], "O71": [6.51, 7.24, 10.26], "O72": [10.36, 2.31, -0.39], "O73": [5.53, 10.49, 7.42], "O74": [10.8, 5.14, 6.0], "O75": [7.87, 2.03, 8.84], "O76": [2.0, 3.34, 0.27], "O77": [7.16, 0.42, 3.14], "O78": [8.53, 7.67, 6.91], "O79": [7.39, 10.06, 10.35], "O80": [1.75, 4.89, 4.66], "O81": [3.7, 8.69, 5.56], "O82": [8.36, -1.0, 8.35], "O83": [6.99, 5.67, 6.59], "O84": [2.42, 1.56, 2.18], "O85": [3.38, 4.58, 2.01], "O86": [4.05, 6.82, 4.01], "O87": [1.18, 1.61, 9.02], "O88": [6.84, 5.29, 4.09], "O89": [5.77, 3.83, 1.31], "O90": [3.92, 8.78, 2.04], "O91": [2.39, 3.99, 7.09], "O92": [8.87, 5.04, 8.53], "O93": [8.27, 1.39, 0.86], "O94": [10.12, 9.84, -0.04], "O95": [8.08, 10.58, 5.48], "O96": [11.11, 1.24, 1.8], "O97": [1.44, 9.28, 8.47], "O98": [1.82, 10.35, 0.72], "O99": [5.49, 3.0, 7.24], "O100": [10.67, 9.74, 6.53], "O101": [1.69, 10.79, 5.66], "O102": [6.91, 2.06, 5.01], "O103": [10.45, 11.26, 4.11], "O104": [3.31, 0.96, -0.1], "O105": [8.13, 6.72, 1.45], "O106": [3.96, 8.71, 9.39], "O107": [11.02, 4.19, 2.27], "Li108": [5.89, 2.84, 9.09]}}, "gap_in_hse06_ev": 5.72, "gap_in_r2scan_ev": 4.56, "levels": [{"charges": "−1/−2", "above_valence_edge_in_hse06_ev": 2.06, "below_conduction_edge_in_hse06_ev": 3.66, "above_valence_edge_in_r2scan_ev": 1.07, "notes_on_hse06": ["Here the spin changes on the atoms beside the Li, and hardly on the Li itself."]}, {"charges": "−2/−3", "above_valence_edge_in_hse06_ev": 1.74, "below_conduction_edge_in_hse06_ev": 3.98, "above_valence_edge_in_r2scan_ev": 0.99, "notes_on_hse06": ["Here the spin changes on the atoms beside the Li, and hardly on the Li itself."]}, {"charges": "−1/−3", "above_valence_edge_in_hse06_ev": 1.9, "below_conduction_edge_in_hse06_ev": 3.82, "above_valence_edge_in_r2scan_ev": 1.03}], "vertical_levels": [{"from_charge": "−2", "to_charge": "−3", "above_valence_edge_in_hse06_ev": 3.63, "below_conduction_edge_in_hse06_ev": 2.08}], "states_in_hse06": [{"charge": "−1", "unpaired_electrons": 0, "carriers": "on or beside the defect", "lowest_of_the_charges_tried_at_fermi_levels": "below 1.90 eV", "formation_energy_in_r2scan_ev": 9.99, "correction_included_in_hse06_ev": 0.4, "bonds_of_the_added_Li": "O at 1.79, O at 1.82, O at 1.93 Å", "new_bonds_between_anions": ["O67–O99 at 1.44 Å"], "other_minima": [{"uncorrected_energy_over_this_in_hse06_ev": 0.68, "unpaired_electrons": 2, "carriers": "some trapped elsewhere in the film"}], "unpaired_electrons_tried_in_either_method": [0, 2], "starts": {"HSE06": 3, "r²SCAN": 16}, "largest_force_ev_per_angstrom": 0.029, "relaxed_positions_of_atoms_that_moved_over_0.15_angstrom": {"Hf1": [5.01, 5.2, 2.91], "Hf7": [9.33, 3.22, 7.83], "Hf13": [4.08, 2.71, 0.68], "Hf31": [6.95, 5.1, 0.44], "Hf33": [6.53, 4.0, 5.52], "O38": [5.33, 1.27, 10.42], "O42": [5.69, 6.39, 1.45], "O46": [3.8, 3.4, 9.7], "O47": [5.94, 7.94, 7.51], "O49": [6.31, 5.08, 9.34], "O67": [4.44, 4.92, 6.01], "O68": [10.22, 1.68, 6.66], "O69": [8.46, 3.58, 6.06], "O71": [6.5, 7.69, 10.07], "O75": [8.08, 1.95, 8.63], "O79": [7.37, 10.26, 10.32], "O83": [6.82, 5.78, 6.52], "O84": [2.33, 1.39, 2.23], "O86": [4.08, 6.58, 4.09], "O91": [2.2, 3.97, 7.06], "O99": [4.87, 3.78, 6.78], "O102": [6.82, 2.01, 5.28], "O105": [8.18, 6.62, 0.92], "Li108": [5.22, 3.78, 8.68]}}, {"charge": "−2", "unpaired_electrons": 1, "carriers": "on or beside the defect", "formation_energy_in_r2scan_ev": 11.05, "correction_included_in_hse06_ev": 0.97, "bonds_of_the_added_Li": "O at 1.83, O at 1.92, O at 1.93 Å", "atoms_with_most_spin": [{"atom": "O99", "spin": 0.7, "from_the_added_atom_angstrom": 1.9, "bonds": "Li at 1.93, Hf at 2.08, Hf at 2.32 Å"}, {"atom": "O67", "spin": 0.29, "from_the_added_atom_angstrom": 3.4, "bonds": "Hf at 2.04, Hf at 2.16, Hf at 2.22 Å"}], "other_minima": [{"uncorrected_energy_over_this_in_hse06_ev": 0.31, "unpaired_electrons": 1}], "unpaired_electrons_tried_in_either_method": [1], "starts": {"HSE06": 4, "r²SCAN": 12}, "largest_force_ev_per_angstrom": 0.038, "relaxed_positions_of_atoms_that_moved_over_0.15_angstrom": {"Hf1": [5.02, 5.2, 2.96], "Hf13": [4.04, 2.73, 0.73], "Hf14": [3.12, 3.42, 5.46], "Hf31": [6.92, 5.07, 0.44], "O38": [5.35, 1.26, 10.39], "O42": [5.68, 6.38, 1.46], "O46": [3.8, 3.41, 9.76], "O49": [6.31, 5.01, 9.33], "O67": [4.5, 5.04, 5.85], "O71": [6.48, 7.65, 10.06], "O75": [8.04, 1.91, 8.68], "O79": [7.36, 10.22, 10.32], "O84": [2.33, 1.42, 2.2], "O91": [2.23, 4.04, 7.11], "O99": [4.95, 3.23, 6.88], "O105": [8.19, 6.58, 0.87], "Li108": [5.33, 3.47, 8.76]}}, {"charge": "−3", "unpaired_electrons": 0, "lowest_of_the_charges_tried_at_fermi_levels": "above 1.90 eV", "formation_energy_in_r2scan_ev": 12.04, "correction_included_in_hse06_ev": 1.71, "bonds_of_the_added_Li": "O at 1.91, O at 1.95, O at 2.12, O at 2.32 Å", "unpaired_electrons_tried_in_either_method": [0], "starts": {"HSE06": 2, "r²SCAN": 8}, "largest_force_ev_per_angstrom": 0.009, "relaxed_positions_of_atoms_that_moved_over_0.15_angstrom": {"Hf9": [11.1, 4.13, 4.26], "Hf14": [3.3, 3.43, 5.57], "Hf23": [6.54, 0.64, 0.95], "Hf31": [6.88, 4.99, 0.49], "O36": [8.55, 4.22, 1.37], "O38": [5.41, 1.24, 10.08], "O42": [5.71, 6.3, 1.5], "O46": [3.78, 3.41, 9.88], "O49": [6.3, 4.95, 9.37], "O58": [9.64, 2.67, 3.83], "O59": [3.78, 1.43, 5.25], "O65": [4.82, 1.26, 2.06], "O66": [7.08, 8.72, 1.86], "O67": [4.56, 5.16, 5.53], "O71": [6.48, 7.68, 10.04], "O75": [8.06, 1.84, 8.74], "O77": [7.02, 0.28, 2.95], "O79": [7.43, 10.23, 10.54], "O80": [1.87, 4.87, 4.75], "O86": [4.11, 6.87, 3.86], "O89": [5.73, 3.66, 1.45], "O91": [2.32, 4.1, 7.17], "O93": [8.29, 1.55, 0.86], "O96": [11.06, 1.1, 1.85], "O99": [5.03, 3.09, 6.85], "O102": [7.0, 2.1, 4.82], "O105": [8.3, 6.45, 0.6], "Li108": [5.32, 3.17, 8.78]}}]}